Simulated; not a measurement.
{"formula": "YZnGa", "space_group": "P-6m2", "property": "plasma frequency and Fermi velocity", "method": {"name": "r²SCAN", "program": "The DFT code and BoltzTraP2 26.3.1", "known_error": "In our tests on 28 metals, its plasma frequencies missed the measured ones by 13% in the median and were mostly too high, most of all in the magnets Fe and FeSn, at 1.7 and 2.6 times the measured."}, "notes": ["BoltzTraP2 interpolated the bands from 270 irreducible k-points. The sums over the Fermi surface are at 300 K, without spin–orbit coupling. The plasma frequency is Drude's, unscreened. All electrons are taken to have one mean free path λ, which isn't calculated. Correlations that make electrons heavier are left out."], "caution": "The crystal's structure or ground state is in some doubt; see the notes after the results.", "values": {"plasma_frequency_eV": 5.27, "rms_fermi_velocity_1e5_m_per_s": 6.19, "resistivity_times_mean_free_path_1e-16_ohm_m2": 11.8, "lowest_plasma_frequency_eV": 4.86, "highest_plasma_frequency_eV": 6.01, "resistivity_times_mean_free_path_along_best_axis_1e-16_ohm_m2": 8.11, "resistivity_times_mean_free_path_along_worst_axis_1e-16_ohm_m2": 15.3}, "structure": {"cell": {"a": 4.348, "c": 3.676}, "sites": [["Y", "1a", 0, 0, 0], ["Zn", "1d", "1/3", "2/3", 0.5], ["Ga", "1f", "2/3", "1/3", 0.5]], "relaxed_in": "r²SCAN", "starting_structure": "a calculated one from the Alexandria database"}, "ground_state": {"method": "r²SCAN", "program": "dft", "energy_above_hull_meV_per_atom": 39, "magnetic_order": "none"}, "notes_on_the_results": {"notes": ["The plasma frequency is 4.86 eV in the ab plane and 6.01 along c, with a root mean square of 5.27. On their own k-mesh, these sums have 0.56 states per eV and atom at the Fermi level.", "The resistivity times λ is 15.3 × 10⁻¹⁶ Ω m² in the ab plane and 8.11 along c, with a harmonic mean of 11.8.", "The remaining notes are on the crystal's structure and ground state.", "The crystal lies 39 meV per atom above another structure of this formula, one built by analogy with a form of ErZnGa, in space group P6_3mc.", "Another structure of this formula, one from the Materials Project in space group P6_3/mmc, lies 14 meV per atom below the crystal."]}, "run_times": {"this_property": ["r²SCAN single point with band energies, 3 runs (3 atoms, 891 k-points): from 8 s (bands at 270 k-points) to 13 s (bands at 112 k-points) on 4 vCPUs (Intel Xeon), summing to 31 s.", "BoltzTraP2, band interpolation and Boltzmann transport, 2 runs (3 atoms, 3 bands): 8 s (112 irreducible k-points) and 9 s (270 irreducible k-points) on 4 vCPUs (Intel Xeon).", "Together these used 3.2 vCPU-minutes."]}}